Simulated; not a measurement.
{"formula": "TiNb2C3", "space_group": "C2/m", "property": "Bader charges", "method": {"name": "r²SCAN, with Bader's analysis of the density", "program": "our DFT code", "known_error": "In our tests on over 100 crystals, our DFT code's and VASP's mean charges of an element differed by 0.01 e in the median, and by about 0.3 e at most, in perchlorates, where our DFT code's match a calculation with all the electrons."}, "notes": ["A Bader charge is not an oxidation state: in a salt it's usually smaller, and in an alloy it also counts how the atoms share the space.", "Our own script averages the atoms' charges, and gives any maximum of the density on a bond between two like atoms of a non-metal or metalloid to those atoms.", "Electrons between the atoms, as in an electride, count as an atom's unless the density has a maximum there."], "values": {"mean_charges_e": {"Ti": 1.78, "Nb": 1.86, "C": -1.84}, "mean_basin_volumes_Å3": {"Ti": 8.0, "Nb": 10.7, "C": 12.0}}, "structure": {"cell": {"a": 5.43, "b": 9.408, "c": 5.429, "beta": 109.45}, "sites": [["Ti", "4g", 0, 0.3332, 0], ["Nb", "2a", 0, 0, 0], ["Nb", "2d", 0, 0.5, 0.5], ["Nb", "4h", 0, 0.1685, 0.5], ["C", "4i", 0.2552, 0, 0.7534], ["C", "8j", 0.2494, 0.3314, 0.7545]], "relaxed_in": "r²SCAN", "starting_structure": "a calculated one from the Alexandria database"}, "ground_state": {"method": "r²SCAN", "program": "our DFT code", "energy_above_hull_meV_per_atom": 0, "magnetic_order": "none"}, "run_times": {"this_property": ["Our DFT code, r²SCAN single point with Bader charges (12 atoms, 9×9×9 k-mesh): 14 s on 16 vCPUs (AMD EPYC)."]}}